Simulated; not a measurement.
{"formula": "PdPt15Cu4", "space_group": "P4/mmm", "property": "Bader charges", "method": {"name": "r²SCAN, with Bader's analysis of the density", "program": "our DFT code", "known_error": "In our tests on over 100 crystals, our DFT code's and VASP's mean charges of an element differed by 0.01 e in the median, and by about 0.3 e at most, in perchlorates, where our DFT code's match a calculation with all the electrons."}, "notes": ["Sites are numbered by element in the order of the structure's list, and are given only where an element's atoms differ by 0.05 e or more.", "A Bader charge is not an oxidation state: in a salt it's usually smaller, and in an alloy it also counts how the atoms share the space.", "Our own script averages the atoms' charges, and gives any maximum of the density on a bond between two like atoms of a non-metal or metalloid to those atoms.", "Electrons between the atoms, as in an electride, count as an atom's unless the density has a maximum there.", "The values leave out spin–orbit coupling."], "values": {"mean_charges_e": {"Pd": 0.18, "Pt": -0.15, "Cu": 0.51}, "charges_of_unlike_sites_e": {"Pt1": -0.1, "Pt2": -0.17, "Pt3": -0.14, "Pt4": -0.17, "Pt5": -0.12, "Pt6": -0.17}, "mean_basin_volumes_Å3": {"Pd": 13.4, "Pt": 15.9, "Cu": 9.8}}, "structure": {"cell": {"a": 3.875, "c": 19.401}, "sites": [["Pd", "1a", 0, 0, 0], ["Pt", "1c", 0.5, 0.5, 0], ["Pt", "2e", 0, 0.5, 0.5], ["Pt", "2h", 0.5, 0.5, 0.2027], ["Pt", "2h", 0.5, 0.5, 0.4006], ["Pt", "4i", 0, 0.5, 0.1041], ["Pt", "4i", 0, 0.5, 0.3015], ["Cu", "2g", 0, 0, 0.2026], ["Cu", "2g", 0, 0, 0.401]], "relaxed_in": "r²SCAN", "starting_structure": "a calculated one from the Alexandria database"}, "ground_state": {"method": "r²SCAN", "program": "our DFT code", "energy_above_hull_meV_per_atom": 0, "magnetic_order": "none"}, "run_times": {"this_property": ["Our DFT code, r²SCAN single point with Bader charges (20 atoms, 864 k-points): 80 s on 16 vCPUs (Intel Xeon)."]}}